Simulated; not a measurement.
{"formula": "CuBr3", "space_group": "P-1", "property": "band gap", "method": {"name": "HSE06, without phonons or spin–orbit coupling, but for the values that name the coupling", "program": "dft", "known_error": "In our tests on 80 compounds of Cu or Ag, HSE06 missed the measured gap by 0.35 eV on average, and was usually too narrow."}, "notes": ["The change that spin–orbit coupling makes to the gap is from HSE06 made self-consistent with it.", "Coordinates of k are in the reciprocal axes of the conventional cell."], "caution": "The crystal's structure or ground state is in some doubt; see the notes after the results.", "values": {"band_gap_eV": 0.09, "gap_type": "indirect", "valence_top_at": "zone-boundary point k = (0.5, 0, 0)", "conduction_bottom_at": "zone-boundary point k = (0.5, −0.5, 0)", "least_direct_gap_eV": 0.32, "least_direct_gap_at": "zone-boundary point k = (0.5, −0.5, 0)", "band_gap_with_spin_orbit_eV": 0.09, "least_direct_gap_with_spin_orbit_eV": 0.31}, "structure": {"cell": {"a": 5.94, "b": 6.365, "c": 6.3, "alpha": 111.89, "beta": 84.87, "gamma": 105.58}, "sites": [["Cu", "2i", 0.0248, 0.3264, 0.1517], ["Br", "2i", 0.208, 0.9785, 0.754], ["Br", "2i", 0.2583, 0.6625, 0.0882], ["Br", "2i", 0.2857, 0.349, 0.4193]], "relaxed_in": "r²SCAN+rVV10", "starting_structure": "a calculated one from the Alexandria database"}, "ground_state": {"method": "r²SCAN+rVV10", "program": "dft", "energy_above_hull_meV_per_atom": 62, "band_gap_eV": 0.0, "magnetic_order": "none"}, "notes_on_the_results": {"notes": ["The remaining notes are on the crystal's structure and ground state.", "Another structure of this formula, one from Alexandria in space group P-1 too but with its atoms arranged differently, lies 15 meV per atom below the crystal.", "The ground state's bands, in r²SCAN+rVV10, touch or overlap only slightly, and that functional can close a real gap."]}, "run_times": {"this_property": ["HSE06 single point with band energies, 10 runs (8 atoms): from 10 s (48 k-points, bands at 15 k-points) to 43 s (48 k-points, bands at 8 k-points) on 16 vCPUs, summing to 2.9 min.", "HSE06 single point, 3 runs (8 atoms): from 5 s (3×3×3 k-mesh) to 72 s (80 k-points) on 16 vCPUs, summing to 87 s.", "r²SCAN+SOC single point with band energies (8 atoms, 140 k-points, with a search for the band edges over many further k-points): 27 s on 16 vCPUs (Intel Xeon).", "HSE06+SOC single point with band energies, 4 runs (8 atoms, 48 k-points): from 1.9 min (bands at 8 k-points) to 5.7 min (bands at 1 k-point) on 16 vCPUs, summing to 14 min.", "r²SCAN single point (8 atoms, 48 k-points): 5 s on 4 vCPUs (AMD EPYC).", "r²SCAN single point (8 atoms, 432 k-points): 11 s on 16 vCPUs (AMD EPYC).", "r²SCAN single point with band energies, 3 runs (8 atoms, 240 k-points): from 5 s (bands at 45 k-points) to 14 s (bands at 89 k-points) on 16 vCPUs, summing to 29 s.", "Together these used 5.2 vCPU-hours."]}}